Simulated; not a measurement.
{"formula": "Rb2KYF6", "space_group": "P2_1/c", "property": "band gap under pressure", "method": {"name": "r²SCAN, from cells of slightly less and more volume with the shape and atoms relaxed, at 0 K", "program": "dft", "known_error": "In our tests of r²SCAN on nine mostly stiff crystals without moments, the gap's dE/d ln V was on average 1.0 eV from the measured one and its dE/dP 7 meV per GPa, though a soft crystal's error per GPa can be many times that."}, "notes": ["The remaining notes are on the crystal's structure and ground state.", "The gap of a halide in r²SCAN is typically 25 to 35% too narrow, by our tests."], "structure": {"cell": {"a": 6.472, "b": 6.643, "c": 11.202, "beta": 124.93}, "sites": [["Rb", "4e", 0.2349, 0.0454, 0.7482], ["K", "2a", 0, 0, 0], ["Y", "2d", 0.5, 0, 0.5], ["F", "4e", 0.1891, 0.1864, 0.4582], ["F", "4e", 0.2633, 0.7349, 0.4456], ["F", "4e", 0.3643, 0.0376, 0.2735]], "relaxed_in": "r²SCAN", "starting_structure": "a calculated one from the Materials Project"}, "values": {"gap_slope_with_pressure_meV_per_GPa": 138, "gap_slope_with_log_volume_eV": -4.73, "least_direct_gap_slope_with_log_volume_eV": -4.85, "hydrostatic_bulk_modulus_GPa": 34.4}, "ground_state": {"method": "r²SCAN", "program": "dft", "energy_above_hull_meV_per_atom": 5, "band_gap_eV": 7.34, "magnetic_order": "none"}, "notes_on_the_results": {"notes": ["With 2% less and more volume (steps of 0.02 in ln V), and the shape and atoms relaxed, the pressure changes by +0.73 and −0.65 GPa, which is a bulk modulus of 34.4 GPa. Each 1% of volume changes a by 0.33%, b by 0.30% and c by 0.39%, and the angles too.", "The r²SCAN gap changes by +95 meV when squeezed and by −94 meV when stretched, so dE/d ln V is −4.73 eV and dE/dP is 137.6 meV per GPa.", "The least direct gap changes by +98 meV when squeezed and by −96 meV when stretched, so its dE/d ln V is −4.85 eV and its dE/dP is 141.0 meV per GPa."]}, "run_times": {"this_property": ["r²SCAN relaxation in a fixed cell, 7 runs (20 atoms, 96 k-points): from 17 s (1 step) to 28 s (2 steps) on 16 vCPUs (AMD EPYC), summing to 2.6 min.", "r²SCAN single point with band energies, 3 runs (20 atoms, 24 k-points): from 9 s (bands at 50 k-points) to 10 s (bands at 57 k-points) on 16 vCPUs (AMD EPYC), summing to 29 s.", "Together these used 49 vCPU-minutes."]}}